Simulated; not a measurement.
{"formula": "Pd6AgZn5", "space_group": "Immm", "property": "orbital make-up of the electronic states", "method": {"name": "r²SCAN, with Löwdin's projections of the states", "program": "our DFT code", "known_error": "In our tests on 61 crystals, our DFT code and VASP agreed within 0.05 eV on a centre and 1 point on a share nine times in ten, but another choice of orbitals often changes a share by 10 to 60% of itself, and typically moves a centre by 0.1 eV, or by 0.3 for an early metal's d and 0.7 for a metal's p."}, "notes": ["Our DFT code projects the states on free atoms' orbitals, made orthogonal by Löwdin's method, and our own script averages over energy, so counts and shares are approximate.", "A shell's centre is the mean energy of the middle 80% of its filled states, over all its element's atoms, and its marks are the means around their 10% and 90% points. Its count includes its share of the bonds, so a formally empty shell has one too.", "In our tests against measurement (in arXiv:1505.05245 and arXiv:2007.11150), r²SCAN put the d states of Zn and Cd 1.6 to 3.2 eV too high.", "Energies are from the Fermi level, and states are counted down to −12 eV, or −17 for Zn 3d. A shell may have gaps between its marks, so its centre is a mean and needn't be a level. Weight in a distant band can pull a mark far out, and the centre too.", "Densities of states are of both spins, and are converged to about 5%, except beside narrow peaks and in dips. Those at the Fermi level are averaged over about 0.1 eV, so beside a steep edge they take in its tail."], "caution": "Some of these results are doubtful; see the notes after them.", "structure": {"cell": {"a": 4.134, "b": 6.739, "c": 12.303}, "sites": [["Pd", "4g", 0, 0.2712, 0], ["Pd", "8l", 0, 0.2366, 0.3293], ["Ag", "2b", 0, 0.5, 0.5], ["Zn", "2c", 0.5, 0.5, 0], ["Zn", "4i", 0, 0, 0.1581], ["Zn", "4j", 0.5, 0, 0.3278]], "relaxed_in": "r²SCAN", "starting_structure": "a calculated one from the Alexandria database"}, "values": {"filled_shells": {"Pd 4d": {"electrons_per_atom": 9.6, "centre_eV": -3.08, "lower_mark_eV": -5.3, "upper_mark_eV": -1.7}, "Ag 4d": {"electrons_per_atom": 9.8, "centre_eV": -4.8, "lower_mark_eV": -6.0, "upper_mark_eV": -2.5}, "Zn 3d": {"electrons_per_atom": 10.0, "centre_eV": -7.38, "lower_mark_eV": -7.7, "upper_mark_eV": -6.6}}, "states_at_the_fermi_level_per_eV_per_atom": 0.21, "mean_states_per_eV_per_atom_in_ranges_from_the_fermi_level": {"−1.5 to 0 eV": 0.32, "−0.3 to 0 eV": 0.21, "0 to 0.3 eV": 0.2, "0 to 1.5 eV": 0.29}, "shares_at_the_fermi_level_percent": {"Pd 4d": 26, "Ag 4d": 2, "Zn 3d": 1, "the rest": 71}, "states_at_the_fermi_level_per_eV_per_atom_of_its_element": {"Pd 4d": 0.11, "Ag 4d": 0.045, "Zn 3d": 0.006}}, "ground_state": {"method": "r²SCAN", "program": "our DFT code", "energy_above_hull_meV_per_atom": 6, "magnetic_order": "none"}, "notes_on_the_results": {"notes": ["Within 1.5 eV of the Fermi level the density of states, per eV and atom and averaged over about 0.1 eV, is highest (0.78) at the lower end of that range. Within 1.5 eV of the Fermi level it is lowest (0.20) at +0.10 eV.", "The rest of the states lies in shells that aren't named, such as most elements' outer s, or in no orbital, as between the atoms. At the Fermi level it is so large that the named shells are a poor description. Most metals' empty p shells aren't projected on, so their neighbours' counts and shares take in part of that weight."]}, "run_times": {"this_property": ["Our DFT code, r²SCAN single point with density of states (12 atoms, 9×9×9 k-mesh, 17×17×17 k-mesh for the density of states): 64 s on 16 vCPUs (AMD EPYC)."]}}